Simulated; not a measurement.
{"formula": "YNi2Ga2", "space_group": "I4/mmm", "property": "electric field gradients and quadrupole couplings", "method": {"name": "r²SCAN", "program": "our DFT code", "known_error": "In our tests on 74 crystals, 83 quadrupole couplings of various elements lay typically 10% from the measured ones, and within 25% four times in five, though small ones can be far off."}, "notes": ["The gradients are for atoms at rest. Vzz is the tensor's principal value of largest size. A coupling is the size of eQVzz/h, for the isotope's tabulated quadrupole moment Q (Stone, IAEA, INDC(NDS)-0833, 2021).", "The gradient at Ni is less sure than the known error says. In our repeats of gradients over 0.3 × 10²¹ V/m² that passed our other checks, our DFT code's and VASP's sizes differed by over a quarter at 17 of 48 sites of Ni and 12 of 44 of Ir, against 4% of all others."], "caution": "Some of these results are doubtful; see the notes after them.", "values": {"sites": {"Y": {"Vzz_1e21_V_per_m2": 7.17, "asymmetry": 0.0}, "Ni": {"Vzz_1e21_V_per_m2": 0.08, "asymmetry": 0.0, "isotope": "61Ni", "quadrupole_coupling_size_MHz": 0.317, "highest_NQR_line_MHz": 0.159}, "Ga": {"Vzz_1e21_V_per_m2": -2.17, "asymmetry": 0.0, "Vzz_axis": "along c", "isotope": "69Ga", "quadrupole_coupling_size_MHz": 8.97, "highest_NQR_line_MHz": 4.48}}}, "structure": {"cell": {"a": 4.032, "c": 9.854}, "sites": [["Y", "2a", 0, 0, 0], ["Ni", "4e", 0, 0, 0.3831], ["Ga", "4d", 0, 0.5, 0.25]], "relaxed_in": "r²SCAN", "starting_structure": "a calculated one from the Alexandria database"}, "ground_state": {"method": "r²SCAN", "program": "our DFT code", "energy_above_hull_meV_per_atom": 66, "magnetic_order": "none"}, "notes_on_the_results": {"notes": ["By Löwdin's projections, Ga's p orbital along the axis of Vzz holds 0.93 electrons, and the two across it 0.77 each on average. These counts move charge from anions to cations, so they compare only between sites with like neighbours, and to about 0.03 electron. In our tests an imbalance of under 0.2 electron followed the gradient poorly.", "At Y and Ni, a coarser mesh of k-points may change the gradient by up to a quarter, or by 0.04 × 10²¹ V/m² where it is small.", "The remaining notes are on the crystal's structure and ground state.", "Another structure of this formula, one from OQMD in space group P4/nmm, lies 44 meV per atom below the crystal."]}, "run_times": {"this_property": ["Our DFT code, r²SCAN single point with electric field gradients, 2 runs (5 atoms): 12 s (2,304 k-points) and 20 s (4,800 k-points) on 4 vCPUs (AMD EPYC).", "Our DFT code, r²SCAN single point (5 atoms, 1,125 k-points): 10 s on 4 vCPUs (AMD EPYC).", "Together these used 2.8 vCPU-minutes."]}}